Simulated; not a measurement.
{"formula": "C22H24O8", "space_group": "P-1", "property": "Bader charges", "method": {"name": "r²SCAN+rVV10, with Bader's analysis of the density", "program": "our DFT code", "known_error": "In our tests on over 100 crystals, our DFT code's and VASP's mean charges of an element differed by 0.01 e in the median, and by about 0.3 e at most, in perchlorates, where our DFT code's match a calculation with all the electrons."}, "notes": ["Sites are numbered by element in the order of the structure's list, and are given only where an element's atoms differ by 0.05 e or more.", "A Bader charge is not an oxidation state: in a salt it's usually smaller, and in an alloy it also counts how the atoms share the space.", "Our own script averages the atoms' charges, and gives any maximum of the density on a bond between two like atoms of a non-metal or metalloid to those atoms.", "The remaining notes are on the crystal's structure and ground state.", "In a crystal of molecules, the gap in r²SCAN+rVV10 was typically 35 to 45% narrower than by G₀W₀ in our tests."], "structure": {"cell": {"a": 5.316, "b": 8.121, "c": 11.255, "alpha": 82.77, "beta": 82.62, "gamma": 74.88}, "sites": [["C", "2i", 0.0093, 0.2164, 0.409], ["C", "2i", 0.0634, 0.0533, 0.1975], ["C", "2i", 0.0825, 0.2693, 0.9679], ["C", "2i", 0.1039, 0.97, 0.0834], ["C", "2i", 0.127, 0.0823, 0.9584], ["C", "2i", 0.1561, 0.8117, 0.7767], ["C", "2i", 0.1763, 0.2634, 0.5829], ["C", "2i", 0.1839, 0.7298, 0.6729], ["C", "2i", 0.2223, 0.0806, 0.3843], ["C", "2i", 0.2493, 0.0004, 0.2794], ["C", "2i", 0.4398, 0.4802, 0.2695], ["H", "2i", 0.1166, 0.3534, 0.6512], ["H", "2i", 0.2002, 0.132, 0.6252], ["H", "2i", 0.2178, 0.4346, 0.026], ["H", "2i", 0.2733, 0.8603, 0.0864], ["H", "2i", 0.3168, 0.0353, 0.9078], ["H", "2i", 0.3063, 0.7703, 0.8383], ["H", "2i", 0.3595, 0.2814, 0.5331], ["H", "2i", 0.3125, 0.5935, 0.3067], ["H", "2i", 0.3702, 0.0371, 0.4462], ["H", "2i", 0.3233, 0.3939, 0.253], ["H", "2i", 0.418, 0.8943, 0.2621], ["H", "2i", 0.4537, 0.4829, 0.8152], ["O", "2i", 0.0293, 0.6942, 0.494], ["O", "2i", 0.1206, 0.6255, 0.0577], ["O", "2i", 0.2762, 0.3099, 0.0095], ["O", "2i", 0.3849, 0.5968, 0.6422]], "relaxed_in": "r²SCAN+rVV10", "starting_structure": "a measured one from the Crystallography Open Database"}, "values": {"mean_charges_e": {"C": 0.33, "H": 0.1, "O": -1.2}, "charges_of_unlike_sites_e": {"C1": 0.55, "C2": -0.01, "C3": 1.65, "C4": 0.03, "C5": 0.0, "C6": -0.05, "C7": 0.44, "C8": 0.55, "C9": -0.02, "C10": -0.03, "C11": 0.46, "H1": 0.05, "H2": 0.03, "H3": 0.66, "H4": 0.07, "H5": 0.06, "H6": 0.06, "H7": 0.07, "H8": 0.07, "H9": 0.04, "H10": 0.04, "H11": 0.03, "H12": 0.03, "O1": -1.15, "O2": -1.25, "O3": -1.23, "O4": -1.15}, "mean_basin_volumes_Å3": {"C": 8.9, "H": 5.9, "O": 15.6}}, "ground_state": {"method": "r²SCAN+rVV10", "program": "our DFT code", "energy_above_hull_meV_per_atom": 220, "magnetic_order": "none"}, "notes_on_the_results": {"notes": ["The remaining notes are on the crystal's structure and ground state.", "Its volume ends 6% smaller than in the measured structure from which it began. The calculation leaves out thermal and zero-point expansion."]}, "run_times": {"this_property": ["Our DFT code, r²SCAN+rVV10 single point with Bader charges (54 atoms, 100 k-points): 36 s on 16 vCPUs (Intel Xeon)."]}}